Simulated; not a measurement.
{"material": "Cmcm YGe₃(010) on Fm-3m La(110)", "family": "joints between two conductors", "design": {"substrate": "La Fm-3m", "film": "YGe3", "fit": 1}, "method": "One abrupt interface between two stoichiometric slabs in vacuum, at 0 K, with the film strained to the substrate. Indices are on the axes of each space group's standard setting. Each crystal was relaxed beforehand in r²SCAN+rVV10 in VASP. The learned potential PET-MAD ranked its faces and endings, and with D3 chose the arrangement, and but for magnetic metals and some other magnets set the film's thinning and inner displacements and each slab's far face, which DFT holds as they are. r²SCAN+rVV10 in our DFT code (PAW, 480 eV, dipole correction) relaxed up to 6 Å on each side of the interface, and the same atoms of each slab alone, for up to three pairs of endings. The values are those of the pair with the highest work of separation less the cost of its two cuts, which is the potential's. That pair's bare film is then compared, by its shape, with a table, made once beforehand, of the substrates that this library's calculations relaxed for the same cut of its face. Here the most like of them lies clearly above the lowest in a cell that tiles this one, of those with no more paired anions. So the film is also started from that lowest slab, strained to fit, and relaxed and run in the same way as the search's. It ends 0.23 J/m² lower, so the work of separation, the film's bare levels and the contact potential are that film's.", "check_against_measurements": {"summary": "The works were compared with published values for 30 pairs. The 6 pairs of solid elements, whose values rest on estimated surface energies, were 0.27 J/m² off (root mean square), but the 24 of a metal on a carbide, nitride or boride, mostly measured as liquid drops and then raised by 28% (the median by which the solid metals' calculated surface energies exceed their liquids' measured surface tensions), were 1.3 J/m² too high on average, and their differences hardly beat predicting none (1.15 against 1.26 J/m²). The work functions of 41 faces, nearly all of elements, were 0.31 eV off, and 0.11 eV too low on average. Works between other compounds, and the distance, are unchecked. About a fifth of the library was added after this comparison: most of its magnets, ordered alloys and semimetals, every crystal of over 24 atoms, and those with Pr, Nd or a noble gas.", "properties": {"work of separation": {"bar": "missed, with an error in a change of 1.18 J/m², against a bar of 0.45 and 1.44 for predicting no change", "least_change_taken_as_resolved": "1.45 J/m²"}, "contact potential": {"bar": "missed, with an error in a change of 0.41 eV, against a bar of 0.30 and 0.82 for predicting no change", "least_change_taken_as_resolved": "0.45 eV"}}}, "warnings": ["Nothing tests how far the two crystals would react in time, or whether this interface could be grown. Other faces, endings or oxygen contents can give very different values."], "caution": "Some of these results are doubtful; see the notes after them.", "substrate": {"formula": "La", "space_group": "Fm-3m", "lattice_lengths_A": [5.255, 5.255, 5.255], "face": "(110)", "cells_in_the_ending": 1, "outer_planes_before_relaxing": "La, La at 1.9 Å", "bare_work_function_eV": 2.92}, "film": {"formula": "YGe3", "space_group": "Cmcm", "lattice_lengths_A": [3.998, 21.045, 3.886], "face": "(010)", "cells_in_the_ending": 1, "outer_planes_before_relaxing": "Ge₂, Y at 2.3 Å", "on_the_relaxed_bare_face": "each element's outermost atom lies at a depth of 0.0 Å for Ge and 2.8 Å for Y", "note": "The lattice lengths are the unstrained crystal's, and the bare levels the strained film's.", "bare_work_function_eV": 4.93}, "fit": "4 cells of YGe₃(010) on 3 of La(110), with [001] along [1-10], in 58.6 Å² and 85 atoms; the film is strained by −1.4% and −4.4% in the plane and +1.9% along its normal", "values": {"work_of_separation_J_per_m2": null, "shortest_distance_across_A": 2.94, "contact_potential_eV": 2.02}, "standard_errors": {}, "definitions": {"work_of_separation_J_per_m2": "The energy to part the interface into two relaxed slabs, with the film still strained.", "shortest_distance_across_A": "The shortest distance between an atom of the substrate and one of the film.", "contact_potential_eV": "The film's work function less the substrate's, on the bare faces that join."}, "search": ["YGe₃ ends, before relaxing and in one cell of its face, in Ge₂, Y at 2.3 Å"], "other_endings": null, "bonding": "shortest distance across 2.94 Å (Ge–La, the film's atom first); contacts within 1.17 times their covalent radii and 0.7 Å of both atoms' shortest: Ge–La 41.0 per nm² at 2.94–3.47 Å", "structure": {"cell_A": [[3.716, 0.0, 0.0], [0.0, 15.764, 0.0], [0.0, 0.0, 46.08]], "symbols": "La La La La La La La La La La La La La La La La La La La La La Ge Ge Y Ge Ge Y Ge Ge Ge Ge Y Ge Ge Y Ge Ge Ge Ge Y Ge Ge Y Ge Ge Ge Ge Y Ge Ge Y Ge Ge Ge Ge Y Ge Ge Y Ge Ge Ge Ge Y Ge Ge Y Ge Ge Ge Ge Y Ge Ge Y Ge Ge Ge Ge Y Ge Ge Y Ge Ge", "substrate_atoms": 21, "positions_from_the_learned_potential_A": [[3.71, 15.73, 7.13], [1.84, 2.61, 8.76], [0.0, 0.0, 10.62], [1.86, 2.63, 12.48], [3.6, 0.08, 14.34], [0.93, 2.99, 16.42], [2.71, 0.12, 18.03], [3.71, 5.22, 7.13], [1.84, 7.86, 8.76], [0.0, 5.26, 10.62], [1.86, 7.88, 12.48], [3.27, 5.07, 14.16], [0.93, 7.71, 15.31], [2.68, 5.98, 18.25], [3.71, 10.48, 7.13], [1.84, 13.12, 8.76], [0.0, 10.51, 10.62], [1.86, 13.14, 12.48], [3.71, 10.71, 14.15], [1.0, 13.19, 16.74], [2.65, 10.4, 17.29], [2.73, 4.61, 38.95], [0.89, 6.59, 38.9], [0.87, 4.61, 36.42], [2.73, 6.58, 35.44], [0.87, 6.59, 33.84], [2.73, 4.62, 32.82], [2.73, 6.59, 30.54], [0.87, 4.62, 30.49], [2.73, 6.59, 28.06], [0.87, 4.62, 28.01], [0.87, 6.59, 25.73], [2.73, 4.62, 24.71], [0.87, 4.59, 23.1], [2.73, 2.64, 22.04], [0.85, 4.46, 20.27], [0.81, 8.3, 18.33], [2.73, 0.67, 38.95], [0.89, 2.65, 38.9], [0.87, 0.67, 36.42], [2.73, 2.64, 35.44], [0.87, 2.65, 33.84], [2.73, 0.68, 32.82], [2.73, 2.65, 30.54], [0.87, 0.68, 30.49], [2.73, 2.65, 28.06], [0.87, 0.68, 28.01], [0.87, 2.65, 25.73], [2.73, 0.68, 24.71], [0.87, 0.66, 23.1], [2.73, 14.44, 22.11], [0.87, 1.55, 20.0], [2.74, 3.05, 18.87], [2.73, 12.5, 38.95], [0.89, 14.47, 38.9], [0.87, 12.5, 36.42], [2.73, 14.47, 35.44], [0.87, 14.47, 33.84], [2.73, 12.5, 32.82], [2.73, 14.47, 30.54], [0.87, 12.5, 30.49], [2.73, 14.47, 28.06], [0.87, 12.5, 28.01], [0.87, 14.47, 25.73], [2.73, 12.5, 24.71], [0.87, 12.5, 23.13], [2.73, 10.58, 22.08], [2.75, 12.73, 19.43], [0.88, 14.37, 19.85], [2.73, 8.55, 38.95], [0.89, 10.53, 38.9], [0.87, 8.55, 36.42], [2.73, 10.52, 35.44], [0.87, 10.53, 33.84], [2.73, 8.56, 32.82], [2.73, 10.53, 30.54], [0.87, 8.56, 30.49], [2.73, 10.53, 28.06], [0.87, 8.56, 28.01], [0.87, 10.53, 25.73], [2.73, 8.56, 24.71], [0.87, 8.57, 23.09], [2.73, 6.57, 22.22], [2.68, 8.5, 20.03], [0.85, 10.64, 19.75]], "relaxed_positions_A": [[3.71, 15.73, 7.13], [1.84, 2.61, 8.76], [0.0, 0.0, 10.62], [1.86, 2.63, 12.48], [3.36, 0.02, 14.5], [1.12, 2.89, 16.49], [2.88, 0.09, 18.33], [3.71, 5.22, 7.13], [1.84, 7.86, 8.76], [0.0, 5.26, 10.62], [1.86, 7.88, 12.48], [3.26, 4.92, 14.48], [0.95, 7.69, 15.4], [2.81, 5.91, 18.36], [3.71, 10.48, 7.13], [1.84, 13.12, 8.76], [0.0, 10.51, 10.62], [1.86, 13.14, 12.48], [3.77, 10.8, 14.26], [1.08, 13.17, 16.85], [2.8, 10.27, 17.41], [2.83, 4.54, 39.16], [0.99, 6.52, 39.11], [0.97, 4.54, 36.63], [2.83, 6.51, 35.65], [0.97, 6.52, 34.05], [2.83, 4.55, 33.02], [2.83, 6.52, 30.75], [0.97, 4.55, 30.7], [2.83, 6.52, 28.27], [0.97, 4.55, 28.22], [0.97, 6.52, 25.94], [2.83, 4.55, 24.92], [0.97, 4.58, 23.32], [2.84, 2.61, 22.29], [1.0, 4.42, 20.42], [0.94, 8.19, 18.42], [2.83, 0.6, 39.16], [0.99, 2.58, 39.11], [0.97, 0.6, 36.63], [2.83, 2.57, 35.65], [0.97, 2.58, 34.05], [2.83, 0.61, 33.02], [2.83, 2.58, 30.75], [0.97, 0.61, 30.7], [2.83, 2.58, 28.27], [0.97, 0.61, 28.22], [0.97, 2.58, 25.94], [2.83, 0.61, 24.92], [0.98, 0.61, 23.31], [2.84, 14.39, 22.32], [1.02, 1.56, 20.23], [2.89, 3.02, 19.01], [2.83, 12.43, 39.16], [0.99, 14.4, 39.11], [0.97, 12.43, 36.63], [2.83, 14.4, 35.65], [0.97, 14.4, 34.05], [2.83, 12.43, 33.02], [2.83, 14.4, 30.75], [0.97, 12.43, 30.7], [2.83, 14.4, 28.27], [0.97, 12.43, 28.22], [0.97, 14.4, 25.94], [2.83, 12.43, 24.92], [0.97, 12.44, 23.33], [2.83, 10.5, 22.21], [2.86, 12.6, 19.54], [1.0, 14.18, 20.02], [2.83, 8.48, 39.16], [0.99, 10.46, 39.11], [0.97, 8.49, 36.63], [2.83, 10.46, 35.65], [0.97, 10.46, 34.05], [2.83, 8.49, 33.02], [2.83, 10.46, 30.75], [0.97, 8.49, 30.7], [2.83, 10.46, 28.27], [0.97, 8.49, 28.22], [0.97, 10.46, 25.94], [2.83, 8.49, 24.92], [0.97, 8.51, 23.3], [2.83, 6.53, 22.35], [2.81, 8.43, 20.12], [0.97, 10.64, 19.87]], "largest_force_eV_per_A": 0.077}, "notes_on_the_results": {"warnings": ["The joined cell has rearranged, moving an atom of La in La by 1.2 Å and an atom of Ge in YGe₃ by 2.3 Å, and another search could end elsewhere.", "Alone, the slab of La has rearranged, moving an atom of La by 1.3 Å. Its bare levels are that slab's, and the work is measured against it.", "In the joined cell, through much of the slab of La, some distances between neighbours have changed by about 0.5 Å beyond any strain, so it may no longer have the structure that is named.", "Alone, the slab of YGe₃ has rearranged, moving an atom of Ge by 2.3 Å. Its bare levels are that slab's, and the work is measured against it.", "The joined cell is the search's own, and wasn't started again from the lower bare film, so it may not be the lowest. A lower one would have a higher work, and could have another line-up and dipole.", "The comparison with measurements had each search's own bare slabs and joined cell, so it doesn't test a work that is found this way."], "why_null": "Values of work_of_separation_J_per_m2 and other_endings that aren't known to be sound are left out."}, "run_times": ["structure search with the learned potential PET-MAD and D3 (85 atoms): 198 s on 16 vCPUs (AMD EPYC).", "r²SCAN+rVV10 relaxation of a slab in our DFT code, 3 runs (64 to 85 atoms): 99 to 561 s each on 16 vCPUs (AMD EPYC, Intel Xeon).", "r²SCAN+rVV10 single point of a slab in our DFT code, 3 runs (64 to 85 atoms): 71 to 282 s each on 16 vCPUs (AMD EPYC).", "r²SCAN+rVV10 relaxation of a slab in our DFT code, 4 runs (21 to 85 atoms): 164 to 1,083 s each on 16 vCPUs (AMD EPYC, Intel Xeon).", "r²SCAN+rVV10 single point of a slab in our DFT code, 4 runs (21 to 85 atoms): 48 to 834 s each on 16 vCPUs (AMD EPYC, Intel Xeon).", "r²SCAN+rVV10 relaxation of the film that starts from the table's slab in our DFT code (64 atoms): 119 s on 16 vCPUs (Intel Xeon).", "r²SCAN+rVV10 single point of the film that starts from the table's slab in our DFT code (64 atoms): 247 s on 16 vCPUs (Intel Xeon)."]}